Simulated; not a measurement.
{"material": "amorphous Si₉₃Zr₇ oxynitride with 87% N", "nominal_atomic_percent": {"N": 50.66, "O": 7.57, "Si": 38.85, "Zr": 2.92}, "how_its_cells_were_made": "The learned potential PET-MAD-S 1.6 cooled 6 melts of about 101 atoms (starting temperature 3600 to 4000 K) at 79 to 87 K/ps, with its pressure corrected to DFT's, to 45% of their starting temperature, and then to 300 K in a few ps. VASP, in r²SCAN+rVV10 without spin, then relaxed each glass's atoms and volume at 0 K. Springs kept the hot anions from pairing. So fast a quench leaves more disorder than a real glass has, and the composition may really crystallise or unmix.", "cells": 6, "density": {"method": "The volume that VASP's r²SCAN+rVV10 gave after the learned potential's quench.", "known_error": "It was 4% from the measured density (root mean square) in 45 oxide glasses and dense films.", "g_per_cm3": 3.18}, "thermal_conductivity": {"method": "Calculated by the harmonic theory of Allen and Feldman, in r²SCAN+rVV10 without spin, by our plane-wave PAW DFT code. That relaxed each cell's atoms again at its volume, to 0.003 eV/Å, and found its force constants by perturbation theory, at 500 eV and Γ. They were interpolated to 4×4×4 wavevectors, with the long-ranged forces of the Born charges. A mode's diffusivity sums its couplings to the others by the heat flux, and we gave that sum's delta function a Gaussian's standard deviation of 1.7 to 1.8 meV, which is four spacings of the lower half of the modes. The modes have Bose–Einstein statistics, and the structure is frozen at every temperature. Anharmonicity, the long free paths of sound waves, any electrons' heat and a film's interfaces are left out.", "known_error": "It usually reads low, and it failed its check on films. For about 55 bulk oxide glasses at room temperature, it gave a median 0.8 of the measured value, and 0.65 to 1.1 for eight in ten. About a quarter of those were measured as diffusivities, which we multiplied by our own heat capacities. For 19 oxide and nitride films the median was 0.8 too, but that range was 0.5 to 1.6, and it predicted the changes between one laboratory's films no better than assuming none. In–Zn and In–Ga–Zn oxides read 0.45 to 0.75, and no oxide of Hf or Zr could be checked. Other temperatures are nearly unchecked, and the cold values can be much lower still, as Si₃N₄'s was at 100 K.", "numerical_tests": "In tests on three to fourteen oxide cells each, other k-points, a higher cutoff or HSE06 moved the value at 300 K by under 2%. Twice the atoms moved Al₂O₃'s by 2%, and SiO₂'s by −1 ± 8%. VASP's force constants, with our own sum, agreed within 3% in two cells.", "cautions": ["Some of these results are doubtful; see the notes after them."], "at_300_k_w_per_m_k": 1.26, "its_standard_error_over_the_cells": 0.01, "by_cell_at_300_k_w_per_m_k": {"1": 1.26, "2": 1.25, "3": 1.24, "4": 1.27, "5": 1.31, "6": 1.27}, "thermal_diffusivity_at_300_k_mm2_per_s": 0.619, "by_temperature_w_per_m_k": {"100 K": 0.451, "150 K": 0.738, "200 K": 0.963, "250 K": 1.13, "300 K": 1.26, "400 K": 1.44, "500 K": 1.55, "600 K": 1.61}, "notes_on_the_results": {"cautions": ["In cell 3, the Bragg reflections are near or over our limit for a glass, so there may be some crystalline order.", "In every cell, halving or doubling the Gaussian changes the value at 100 K by 11 to 16%."]}}, "minimum_thermal_conductivity": {"method": "Cahill and Pohl's formula, for comparison, with the speeds of sound from Voigt's averages of VASP's r²SCAN+rVV10 elastic constants. For those a learned potential proposed how the ions follow a strain.", "known_error": "For about 75 oxides and nitrides, the value at 300 K was a median 1.0 times the measured one, and 0.7 to 1.6 for eight in ten. Such cells' Young's moduli average about a fifth under the measured ones, so the speeds are probably a tenth low.", "longitudinal_and_transverse_speeds_km_per_s": [9.27, 5.29], "at_300_k_w_per_m_k": 1.5, "at_high_temperature_w_per_m_k": 2.2}, "thermodynamics": {"method": "Our harmonic sums over the same r²SCAN+rVV10 modes of our DFT code, at constant volume.", "known_error": "They weren't checked against measurements. They leave out anharmonicity, expansion, the glass transition and the configurational entropy.", "heat_capacity_j_per_g_k": {"100 K": 0.161, "150 K": 0.3, "200 K": 0.43, "250 K": 0.545, "300 K": 0.642, "400 K": 0.787, "500 K": 0.883, "600 K": 0.947}, "vibrational_entropy_at_300_k_j_per_k_and_mole_of_atoms": 10.7, "zero_point_energy_mev_per_atom": 108.0}, "vibrations": {"method": "Our sums over the same harmonic r²SCAN+rVV10 modes and Allen–Feldman diffusivities of our DFT code, with the cells pooled. A participation ratio is 1 where all atoms share a mode's energy equally.", "known_error": "They weren't checked against measurements. In four cells of various glasses, VASP's wavenumbers agreed within about 5 cm⁻¹ (root mean square). So small a cell describes the lowest band poorly, and overstates a localised mode's participation ratio.", "columns": ["per cent of the modes", "their mean diffusivity in mm²/s", "per cent of the conductivity at 300 K", "their mean participation ratio at Γ", "per cent of the infrared intensity at Γ, by the Born charges of every cell"], "by_wavenumber_per_cm": {"0 to 100": [1.3, 2.039, 7.4, 0.08, 0.1], "100 to 200": [8.0, 0.858, 18.8, 0.33, 0.8], "200 to 300": [11.3, 0.75, 21.6, 0.48, 1.4], "300 to 400": [13.3, 0.692, 21.0, 0.49, 3.2], "400 to 500": [12.2, 0.568, 13.7, 0.47, 6.4], "500 to 600": [8.8, 0.477, 7.0, 0.44, 6.7], "600 to 700": [8.7, 0.376, 4.4, 0.38, 7.6], "700 to 800": [8.9, 0.234, 2.2, 0.28, 17.1], "800 to 900": [8.7, 0.218, 1.6, 0.25, 25.3], "900 to 1000": [8.3, 0.232, 1.2, 0.22, 18.8], "1000 to 1100": [6.1, 0.258, 0.8, 0.18, 8.1], "1100 to 1200": [3.6, 0.188, 0.2, 0.08, 3.7], "1200 to 1300": [0.8, 0.045, 0.0, 0.02, 0.9]}}, "dielectric_response": {"method": "Perturbation theory in r²SCAN+rVV10 by our DFT code, on a shifted 2×2×2 mesh, with the ions' part from the harmonic modes at Γ. One soft mode can dominate that part in a cell, so these are medians over every cell.", "known_error": "These weren't themselves checked against measurements. In 356 oxide cells both constants were a median 2% above those of a method in VASP, whose static constant erred by about 25% against measured oxides. That one was 1.6 to 1.8 times too high for five of nine films with much La or Zr, and only 0.4 to 0.6 of the four highest measured constants, those of Nb₂O₅, SrTa₂O₆, LaLuO₃ and a bismuth borate.", "electronic_dielectric_constant": 4.12, "static_dielectric_constant": 8.98, "mean_born_charges_e": {"N": -2.48, "O": -2.13, "Si": 3.31, "Zr": 4.38}}, "run_times": ["r²SCAN+rVV10 relaxation, perturbation theory with a field and Allen–Feldman sums in our DFT code, 6 runs (98 to 103 atoms): 333 to 482 s each on 16 vCPUs (AMD EPYC)."]}